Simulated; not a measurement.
{"formula": "Sc2FeGe2", "space_group": "Pbam", "property": "plasma frequency and Fermi velocity", "method": {"name": "r²SCAN", "program": "The DFT code and BoltzTraP2 26.3.1", "known_error": "In our tests on 28 metals, its plasma frequencies missed the measured ones by 13% in the median and were mostly too high, most of all in the magnets Fe and FeSn, at 1.7 and 2.6 times the measured."}, "notes": ["BoltzTraP2 interpolated the bands from 868 irreducible k-points. The sums over the Fermi surface are at 300 K, without spin–orbit coupling. The plasma frequency is Drude's, unscreened. All electrons are taken to have one mean free path λ, which isn't calculated. Correlations that make electrons heavier are left out.", "These are the figures of the magnetic order that is given, and can change much with that order.", "The remaining notes are on the crystal's structure and ground state.", "r²SCAN puts the magnetic metals Cr, Fe and Co too low in energy beside many of their compounds, so one that has been made can seem unstable, most of all where that element is among its competing phases.", "r²SCAN can give a metal moments that are too large, or that the real one lacks, and can choose the wrong order."], "caution": "The crystal's structure or ground state is in some doubt; see the notes after the results.", "values": {"plasma_frequency_eV": 2.49, "rms_fermi_velocity_1e5_m_per_s": 3.07, "resistivity_times_mean_free_path_1e-16_ohm_m2": 25.8, "lowest_plasma_frequency_eV": 2.35, "highest_plasma_frequency_eV": 2.58, "resistivity_times_mean_free_path_along_best_axis_1e-16_ohm_m2": 24.5, "resistivity_times_mean_free_path_along_worst_axis_1e-16_ohm_m2": 28.5}, "structure": {"cell": {"a": 6.425, "b": 6.624, "c": 4.091}, "sites": [["Sc", "4g", 0.1933, 0.35, 0], ["Fe", "2b", 0, 0, 0.5], ["Ge", "4h", 0.1344, 0.6411, 0.5]], "relaxed_in": "r²SCAN", "starting_structure": "a calculated one from the Alexandria database"}, "ground_state": {"method": "r²SCAN", "program": "dft", "energy_above_hull_meV_per_atom": 74, "magnetic_order": "antiferromagnetic"}, "notes_on_the_results": {"notes": ["The plasma frequency is 2.58 eV along a, 2.54 along c and 2.35 along b, with a root mean square of 2.49. On their own k-mesh, these sums have 0.44 states per eV and atom at the Fermi level.", "The resistivity times λ is 24.5 × 10⁻¹⁶ Ω m² along c, 24.8 along a and 28.5 along b, with a harmonic mean of 25.8.", "The remaining notes are on the crystal's structure and ground state.", "The crystal's relaxation began in space group P4/mbm with 10 atoms in the primitive cell, and didn't keep that symmetry.", "Another structure of this formula, one built by analogy with a form of Sc₂FeSi₂, in space group C2/m, lies 30 meV per atom below the crystal.", "The pattern of the opposed spins is in doubt, since the order that was lowest in rougher runs seems to lack a change of structure by which the ground state gained.", "Against the structure on which the magnetic orders were first compared, the lowest one's relaxation strains the crystal by up to 2.4% and shifts atoms by up to 0.20 Å."]}, "run_times": {"this_property": ["r²SCAN single point with band energies, 5 runs (10 atoms, 504 k-points, spin-polarised): from 23 s (bands at 320 k-points) to 57 s (bands at 868 k-points) on 16 vCPUs, summing to 3.7 min.", "BoltzTraP2, band interpolation and Boltzmann transport, 3 runs (10 atoms): from 4 s (10 bands, 117 irreducible k-points) to 6 s (12 bands, 868 irreducible k-points) on 4 vCPUs (Intel Xeon), summing to 16 s.", "Together these used 61 vCPU-minutes."]}}